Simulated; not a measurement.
{"material": "amorphous SiO₂/largely crystalline HfO₂ with an oxide layer of 50% C and 50% Dy", "family": "dipole layers between amorphous silica and largely crystalline hafnia", "design": {"dopant": "Dy", "codopant": "C", "share": 50}, "added_cations_1e14_per_cm2": {"C": 3.63, "Dy": 3.63}, "method": "Learned potentials made this structure. NEP89 quenched the two films, and PET-MAD relaxed them, and then, with every mass set to 25 u, melted the middle of the stack at 5000 K, held it at 3200 K for 4.5 ps, cooled it to 1400 K in 9 ps and then to 100 K, and relaxed it. r²SCAN in our DFT code at 500 eV (PAW, Γ point, dipole correction) then relaxed it for up to 12 steps, towards 0.12 eV/Å. Atoms tagged 0 stayed where the potentials put them, and those tagged 2 moved as one body. The undoped stacks' and crystalline oxides' values were calculated beforehand in our DFT code, with the same PAW files. A threshold shift is the vacuum step of a blank, which is the same stack with a layer of HfO₂, less this stack's. The learned potential is poor for open 4f shells, so it melted Y in place of Dy, and only the DFT relaxation tells the two apart. There Dy is trivalent, with its 4f electrons held in the core, so their levels are left out of the gap. In trials with C alone, no chain of bonds joined the silica to the hafnia in 12 of 16 cells. The shift of such a cell is that of two separate faces with the oxide between them, and not of a bonded gate stack. About half of the carbon was free CO₂.", "check_against_measurements": "This method missed its check: for six elements, differences between mean shifts were 0.32 V off, where 0.25 was allowed and predicting no change gives 0.44. That supports a large change's direction, and not its size. The other quantities are unchecked. No measured shift was compared for C. Measured with Dy alone, in other stacks: about −0.25 V from a 1 nm cap, of which an unknown share reached the interface (Van Elshocht et al., Journal of Vacuum Science and Technology B 27, 209, 2009).", "limits": "There is no silicon channel, gate metal or fixed charge, and the layer was put at the interface by hand. The potentials have no explicit long-range electrostatics. PET-MAD's energies favour large dipoles more than r²SCAN's do, so it probably exaggerates differences between layers. The slab's free faces can set its gap. The melt's height is fixed by an assumed volume for each oxide, which the added thickness mostly repeats.", "note": "This is one small glass. Its step scatters from glass to glass by 0.6 to 1.2 V, depending on the layer, so only the mean of many is a prediction. A state's shares are as our DFT code divides it among the atoms, and another division would give other shares.", "caution": "Some of these results are doubtful; see the notes after them.", "zero_of_the_shifts": "The blank only adds HfO₂ to HfO₂, which should shift nothing, yet its vacuum step lies 0.26 ± 0.05 V from that of the stack with no layer, for an unknown cause. So the zero of these shifts is unsure by about that much, and those from the blank were mostly more negative than the measured ones.", "threshold_shift_of_all_cells_V": {"mean": -0.302, "standard_error": 0.087, "cells": 124, "mean_from_the_stack_with_no_layer": -0.033}, "r2SCAN": {"vacuum_step_hafnia_less_silica_eV": -2.099, "slab_gap_eV": 4.086, "highest_filled_state_shares": {"O": 0.94, "Si": 0.0, "Hf": 0.05, "C": 0.0, "Dy": 0.0}, "lowest_empty_state_shares": {"O": 0.42, "Si": 0.0, "Hf": 0.58, "C": 0.0, "Dy": 0.0}, "threshold_shift_V": 1.351, "largest_force_left_eV_per_angstrom": 0.083, "dopants": {"C": {"effective_coordination_number": 2.45, "oxygen_bond_angstrom": 1.219, "share_of_its_oxygens_on_Si": 0.0, "share_of_its_oxygens_on_Hf": 0.2}, "Dy": {"effective_coordination_number": 5.67, "oxygen_bond_angstrom": 2.275, "share_of_its_oxygens_on_Si": 0.28, "share_of_its_oxygens_on_Hf": 0.44}}, "Si_O_Si_bridges": 45, "oxygens_on_one_Si": 6, "O_O_bonds": 0}, "structure_from_the_learned_potentials": {"cell_angstrom": [10.5, 10.5, 30.0], "elements": "O Si Si O Si Si O O O O O O O O Si Si O Si O O Si O Si O O O O O O O O O Si Si Si Si O Si O O O O O O O O O Si Si Si O O Si O Si Si Si O O Si O Si O O O O O O O O Si O O O O Hf O Hf Hf O O Hf O O Hf O O O O O O O O O Hf O O O O Hf Hf O Hf Hf Hf O O Hf O Hf O O Hf Hf Hf O Hf O Hf Hf O Hf O O O O O O O O O O O O Hf O O Hf O O Hf Hf O O O C Dy Dy O O C O Dy O O O O O O O O Dy O C C O", "tags": "0011110101001001111010101000011110000011100111111000010001011110000010012121122121112112222211121212122112222122222112121111111221211112222112121111111111111111111111", "positions_angstrom": [[3.792, 8.636, 7.876], [7.759, 6.128, 6.143], [9.36, 1.27, 9.641], [5.675, 9.163, 12.515], [10.414, 8.832, 9.135], [2.265, 9.374, 11.141], [2.529, 9.743, 5.947], [4.217, 5.079, 10.109], [0.84, 8.974, 7.75], [9.614, 7.41, 9.166], [9.82, 1.981, 8.279], [0.315, 0.647, 6.259], [0.962, 8.787, 10.4], [5.934, 2.507, 5.853], [5.158, 8.145, 8.617], [6.695, 10.386, 12.129], [7.964, 2.323, 10.006], [3.192, 1.018, 9.298], [6.287, 1.33, 12.818], [5.305, 6.587, 8.235], [2.306, 1.601, 12.076], [7.894, 6.068, 7.754], [5.304, 5.071, 11.339], [7.062, 10.428, 5.807], [5.437, 2.342, 10.598], [6.581, 5.103, 5.695], [7.075, 1.338, 8.005], [5.059, 8.904, 5.57], [7.426, 7.683, 5.734], [5.239, 8.264, 10.183], [3.197, 8.24, 11.853], [6.65, 0.138, 10.488], [8.09, 3.84, 10.792], [0.003, 4.905, 6.282], [1.467, 10.311, 7.032], [2.9, 5.617, 6.076], [6.392, 8.9, 7.875], [5.436, 4.038, 6.16], [5.104, 3.948, 12.515], [5.219, 6.518, 12.094], [10.176, 1.447, 10.989], [0.161, 3.307, 6.129], [8.515, 2.015, 5.956], [6.731, 4.737, 10.681], [1.872, 0.034, 12.214], [1.374, 2.428, 13.126], [2.592, 2.005, 10.505], [9.067, 9.423, 14.198], [6.155, 1.387, 9.419], [7.073, 1.446, 6.386], [10.377, 5.223, 7.881], [4.625, 1.343, 8.584], [3.629, 8.592, 6.24], [9.071, 4.87, 9.99], [6.535, 8.962, 6.236], [9.963, 1.967, 6.659], [4.356, 5.309, 8.5], [3.777, 1.79, 12.829], [9.2, 5.596, 5.561], [5.181, 2.356, 12.19], [3.273, 10.1, 10.093], [4.803, 8.04, 11.706], [9.407, 10.133, 9.286], [1.372, 5.433, 5.608], [4.016, 4.548, 5.489], [2.956, 5.472, 7.702], [5.168, 4.098, 7.776], [2.117, 0.875, 8.105], [9.688, 0.301, 14.831], [3.246, 7.139, 5.668], [9.157, 5.873, 8.734], [8.125, 10.068, 12.911], [4.238, 7.456, 24.511], [5.705, 2.341, 19.174], [0.74, 10.27, 24.466], [6.201, 0.812, 20.465], [9.451, 7.964, 19.461], [0.74, 3.65, 22.976], [4.24, 8.902, 22.989], [8.402, 8.624, 15.481], [5.992, 5.065, 22.494], [2.77, 5.474, 20.389], [7.347, 6.443, 20.532], [8.834, 2.703, 15.001], [4.239, 3.649, 22.978], [5.859, 9.969, 19.206], [9.899, 2.508, 18.354], [5.992, 10.315, 22.504], [0.739, 5.016, 24.451], [7.737, 10.269, 24.465], [7.742, 5.017, 24.451], [2.49, 5.064, 22.495], [4.151, 8.882, 20.834], [7.631, 9.13, 20.911], [2.767, 10.265, 20.46], [7.737, 2.212, 24.507], [8.344, 1.146, 20.295], [7.737, 7.456, 24.51], [10.105, 6.811, 16.957], [5.989, 6.312, 24.081], [6.073, 8.039, 19.877], [4.238, 2.21, 24.509], [0.74, 8.904, 22.991], [9.532, 6.316, 20.572], [8.761, 8.18, 17.465], [2.49, 2.535, 22.694], [9.49, 7.789, 22.699], [7.739, 8.903, 22.99], [9.488, 10.316, 22.509], [6.103, 4.851, 20.196], [5.989, 7.789, 22.698], [2.489, 10.316, 22.507], [9.489, 6.31, 24.081], [9.488, 1.068, 24.09], [2.489, 6.311, 24.081], [9.462, 10.103, 18.011], [6.147, 3.01, 17.237], [0.739, 2.212, 24.506], [9.429, 2.962, 20.202], [5.989, 1.064, 24.088], [0.803, 9.586, 20.787], [9.409, 9.889, 20.151], [2.415, 0.958, 18.911], [4.147, 1.215, 20.772], [2.382, 4.269, 18.817], [4.133, 2.644, 17.022], [7.654, 3.686, 20.912], [9.488, 2.537, 22.696], [4.243, 10.268, 24.463], [9.493, 4.868, 19.294], [4.24, 5.015, 24.451], [4.612, 6.396, 19.992], [1.043, 6.422, 20.535], [0.679, 3.41, 20.946], [3.59, 2.523, 19.095], [9.49, 5.064, 22.494], [5.988, 2.536, 22.695], [7.738, 3.651, 22.977], [2.49, 7.79, 22.699], [4.19, 3.92, 20.772], [9.504, 1.298, 16.728], [2.489, 1.066, 24.089], [6.974, 7.76, 18.148], [0.739, 7.456, 24.51], [7.781, 6.306, 13.868], [2.352, 5.539, 14.928], [10.21, 6.622, 14.797], [9.669, 1.86, 13.033], [7.018, 3.889, 15.509], [5.827, 6.743, 15.037], [8.29, 3.789, 15.426], [0.203, 5.454, 12.695], [0.308, 4.408, 17.535], [7.595, 1.691, 17.083], [1.391, 4.824, 15.573], [8.56, 3.525, 12.27], [9.054, 4.732, 15.841], [0.782, 2.34, 16.289], [1.428, 5.725, 10.752], [10.116, 8.388, 13.601], [2.043, 6.704, 14.602], [2.51, 2.814, 15.201], [6.354, 4.655, 18.268], [0.814, 5.603, 11.709], [6.79, 6.518, 14.457], [3.39, 4.875, 14.667]]}, "structure_after_r2SCAN": {"cell_angstrom": [10.5, 10.5, 30.0], "elements": "O Si Si O Si Si O O O O O O O O Si Si O Si O O Si O Si O O O O O O O O O Si Si Si Si O Si O O O O O O O O O Si Si Si O O Si O Si Si Si O O Si O Si O O O O O O O O Si O O O O Hf O Hf Hf O O Hf O O Hf O O O O O O O O O Hf O O O O Hf Hf O Hf Hf Hf O O Hf O Hf O O Hf Hf Hf O Hf O Hf Hf O Hf O O O O O O O O O O O O Hf O O Hf O O Hf Hf O O O C Dy Dy O O C O Dy O O O O O O O O Dy O C C O", "tags": "0011110101001001111010101000011110000011100111111000010001011110000010012121122121112112222211121212122112222122222112121111111221211112222112121111111111111111111111", "positions_angstrom": [[3.792, 8.636, 7.876], [7.759, 6.128, 6.143], [9.318, 1.265, 9.614], [5.62, 9.214, 12.487], [10.394, 8.843, 9.122], [2.221, 9.444, 11.139], [2.529, 9.743, 5.947], [4.199, 5.092, 10.102], [0.84, 8.974, 7.75], [9.615, 7.409, 9.176], [9.82, 1.981, 8.279], [0.315, 0.647, 6.259], [0.935, 8.838, 10.393], [5.934, 2.507, 5.853], [5.158, 8.145, 8.617], [6.577, 10.46, 12.031], [7.932, 2.346, 10.001], [3.192, 1.041, 9.27], [6.144, 1.359, 12.768], [5.305, 6.587, 8.235], [2.242, 1.699, 11.93], [7.894, 6.068, 7.754], [5.282, 5.126, 11.325], [7.062, 10.428, 5.807], [5.423, 2.445, 10.548], [6.581, 5.103, 5.695], [7.075, 1.338, 8.005], [5.059, 8.904, 5.57], [7.426, 7.683, 5.734], [5.196, 8.286, 10.176], [3.139, 8.309, 11.864], [6.532, 0.179, 10.41], [8.063, 3.872, 10.775], [0.003, 4.905, 6.282], [1.467, 10.311, 7.032], [2.9, 5.617, 6.076], [6.392, 8.9, 7.875], [5.436, 4.038, 6.16], [5.064, 4.012, 12.497], [5.14, 6.568, 12.073], [10.156, 1.447, 10.937], [0.161, 3.307, 6.129], [8.515, 2.015, 5.956], [6.727, 4.81, 10.689], [1.805, 0.141, 12.168], [1.291, 2.613, 12.866], [2.558, 2.089, 10.382], [8.88, 9.482, 13.908], [6.124, 1.446, 9.388], [7.073, 1.446, 6.386], [10.377, 5.223, 7.881], [4.625, 1.343, 8.584], [3.629, 8.592, 6.24], [9.068, 4.866, 9.974], [6.535, 8.962, 6.236], [9.963, 1.967, 6.659], [4.356, 5.309, 8.5], [3.675, 1.901, 12.723], [9.2, 5.596, 5.561], [5.106, 2.433, 12.13], [3.267, 10.159, 10.12], [4.74, 8.093, 11.693], [9.362, 10.128, 9.254], [1.372, 5.433, 5.608], [4.016, 4.548, 5.489], [2.956, 5.472, 7.702], [5.168, 4.098, 7.776], [2.117, 0.875, 8.105], [9.588, 0.274, 14.616], [3.246, 7.139, 5.668], [9.157, 5.873, 8.734], [8.071, 10.214, 12.635], [3.624, 7.605, 23.942], [5.179, 2.558, 18.76], [0.126, 10.419, 23.897], [5.629, 0.895, 19.925], [8.838, 8.037, 18.975], [0.126, 3.799, 22.407], [3.626, 9.051, 22.42], [7.944, 8.792, 15.052], [5.378, 5.214, 21.926], [2.165, 5.593, 19.809], [6.723, 6.565, 19.958], [8.246, 2.486, 14.644], [3.625, 3.798, 22.409], [5.21, 10.113, 18.626], [9.657, 2.49, 17.965], [5.378, 10.464, 21.936], [0.125, 5.165, 23.882], [7.124, 10.419, 23.897], [7.128, 5.166, 23.882], [1.876, 5.213, 21.926], [3.544, 8.999, 20.275], [6.977, 9.282, 20.335], [2.17, 10.376, 19.882], [7.123, 2.361, 23.938], [7.756, 1.25, 19.757], [7.123, 7.606, 23.941], [9.52, 6.784, 16.472], [5.375, 6.461, 23.512], [5.456, 8.155, 19.283], [3.624, 2.359, 23.94], [0.126, 9.053, 22.422], [8.89, 6.337, 19.99], [8.224, 8.223, 16.971], [1.876, 2.684, 22.125], [8.876, 7.938, 22.131], [7.126, 9.052, 22.421], [8.874, 10.465, 21.941], [5.492, 4.946, 19.64], [5.375, 7.938, 22.129], [1.875, 10.465, 21.938], [8.875, 6.46, 23.512], [8.874, 1.218, 23.521], [1.875, 6.461, 23.512], [8.91, 10.149, 17.535], [5.694, 3.146, 16.809], [0.126, 2.361, 23.937], [8.85, 3.046, 19.662], [5.375, 1.214, 23.519], [0.208, 9.69, 20.235], [8.809, 9.978, 19.615], [1.858, 1.077, 18.34], [3.558, 1.319, 20.228], [1.842, 4.36, 18.241], [3.686, 2.723, 16.582], [7.082, 3.847, 20.361], [8.875, 2.686, 22.127], [3.63, 10.417, 23.894], [8.835, 4.896, 18.688], [3.627, 5.165, 23.883], [3.999, 6.51, 19.406], [0.41, 6.478, 19.892], [0.078, 3.609, 20.393], [3.046, 2.624, 18.59], [8.876, 5.213, 21.925], [5.374, 2.686, 22.126], [7.124, 3.8, 22.408], [1.876, 7.939, 22.13], [3.565, 4.048, 20.233], [9.086, 1.397, 16.36], [1.875, 1.216, 23.52], [6.403, 7.91, 17.587], [0.126, 7.605, 23.941], [7.484, 6.401, 13.568], [2.032, 5.775, 14.67], [9.862, 6.544, 14.352], [9.683, 1.916, 12.963], [6.581, 3.894, 15.03], [5.621, 6.806, 14.893], [7.836, 3.674, 14.94], [0.275, 5.561, 12.314], [-0.178, 4.473, 17.059], [7.238, 1.96, 16.904], [1.026, 5.004, 15.194], [8.562, 3.604, 12.248], [8.694, 4.576, 15.229], [0.271, 2.545, 15.714], [1.502, 5.767, 10.36], [9.866, 8.385, 13.329], [1.718, 6.948, 14.41], [2.187, 3.043, 14.899], [5.818, 4.845, 17.716], [0.889, 5.675, 11.326], [6.535, 6.6, 14.231], [3.089, 5.123, 14.454]]}, "notes_on_the_results": {"known_limit": "Where our DFT code holds a lanthanide's 4f shell in the core, it uses pslibrary's PAW files with an added f projector. That projector was set by agreement with VASP, so a repeat in VASP isn't wholly independent. "}, "run_times": ["melt and quench of 2 cells with the learned potential PET-MAD, 64 runs (166 atoms): 3,417 to 6,874 s each on 4 vCPUs (AMD EPYC, Intel Xeon).", "r²SCAN relaxation in our DFT code, 124 runs (166 atoms): 164 to 922 s each on 16 vCPUs (AMD EPYC, Intel Xeon).", "HSE06 single point in our DFT code, 4 runs (166 atoms): 474 to 797 s each on 16 vCPUs (AMD EPYC, Intel Xeon)."]}